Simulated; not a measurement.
{"formula": "MgHPO3·6H2O", "space_group": "R3", "property": "electric field gradients and quadrupole couplings", "method": {"name": "r²SCAN+rVV10", "program": "dft", "known_error": "In our tests on 74 crystals, 83 quadrupole couplings of various elements lay typically 10% from the measured ones, and within 25% four times in five, though small ones can be far off."}, "notes": ["The gradients are for atoms at rest. Vzz is the tensor's principal value of largest size. A coupling is the size of eQVzz/h, for the isotope's tabulated quadrupole moment Q (Stone, IAEA, INDC(NDS)-0833, 2021). A site's number counts its element's sites in the structure's order.", "Our tests had no ²H. Where water or a CH₃, NH₃ or NH₄ group turns, a measured coupling is an average, and can be far smaller.", "The remaining notes are on the crystal's structure and ground state.", "In a crystal of molecules, the gap in r²SCAN+rVV10 was typically 35 to 45% narrower than by G₀W₀ in our tests."], "structure": {"cell": {"a": 8.762, "c": 8.992}, "sites": [["Mg", "3a", 0, 0, 0.0027], ["H", "3a", 0, 0, 0.3623], ["H", "9b", 0.0317, 0.4618, 0.8362], ["H", "9b", 0.0786, 0.7312, 0.5519], ["H", "9b", 0.1462, 0.3678, 0.8304], ["H", "9b", 0.1731, 0.695, 0.4209], ["P", "3a", 0, 0, 0.5182], ["O", "9b", -0.0032, 0.1957, 0.1256], ["O", "9b", 0.1423, 0.6672, 0.5277], ["O", "9b", 0.1868, 0.1325, 0.5708]], "relaxed_in": "r²SCAN+rVV10", "starting_structure": "a measured one from the Crystallography Open Database"}, "values": {"sites": {"Mg": {"Vzz_1e21_V_per_m2": 0.0}, "H1": {"Vzz_1e21_V_per_m2": 1.65, "asymmetry": 0.0, "isotope": "2H", "quadrupole_coupling_size_MHz": 0.114, "highest_NQR_line_MHz": 0.085}, "H2": {"Vzz_1e21_V_per_m2": 3.15, "asymmetry": 0.15, "isotope": "2H", "quadrupole_coupling_size_MHz": 0.218, "highest_NQR_line_MHz": 0.171}, "H3": {"Vzz_1e21_V_per_m2": 2.91, "asymmetry": 0.13, "isotope": "2H", "quadrupole_coupling_size_MHz": 0.201, "highest_NQR_line_MHz": 0.157}, "H4": {"Vzz_1e21_V_per_m2": 3.47, "asymmetry": 0.14, "isotope": "2H", "quadrupole_coupling_size_MHz": 0.24, "highest_NQR_line_MHz": 0.188}, "H5": {"Vzz_1e21_V_per_m2": 2.88, "asymmetry": 0.14, "isotope": "2H", "quadrupole_coupling_size_MHz": 0.199, "highest_NQR_line_MHz": 0.156}, "P": {"Vzz_1e21_V_per_m2": -2.06, "asymmetry": 0.0}, "O1": {"Vzz_1e21_V_per_m2": -13.9, "asymmetry": 0.71, "isotope": "17O", "quadrupole_coupling_size_MHz": 8.6, "highest_NQR_line_MHz": 2.39}, "O2": {"Vzz_1e21_V_per_m2": -11.6, "asymmetry": 0.77, "isotope": "17O", "quadrupole_coupling_size_MHz": 7.17, "highest_NQR_line_MHz": 1.97}, "O3": {"Vzz_1e21_V_per_m2": 7.38, "asymmetry": 0.22, "isotope": "17O", "quadrupole_coupling_size_MHz": 4.57, "highest_NQR_line_MHz": 1.36}}}, "ground_state": {"method": "r²SCAN+rVV10", "program": "dft", "energy_above_hull_meV_per_atom": 7, "magnetic_order": "none"}, "notes_on_the_results": {"notes": ["At Mg, Vzz is under 0.005 in size, and is counted as zero."]}, "run_times": {"this_property": ["r²SCAN+rVV10 single point with electric field gradients (24 atoms, 250 k-points): 8 s on 16 vCPUs (AMD EPYC)."]}}